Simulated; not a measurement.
{"formula": "Ag2Te4O11", "space_group": "P-1", "property": "surface energy and band edges", "of": {"face": "(0 0 1)", "termination": "half a plane of Te, with Ag at 0.10 Å beneath it as cut"}, "method": {"name": "r²SCAN on a slab, with HSE06 for the band edges that are marked so", "program": "dft", "known_error": "In our tests on ten faces, ionisation energies were on average 0.4 eV off in HSE06 and 0.8 in r²SCAN, and up to 1.1 and 1.7 too low (MgO), and seven faces' affinities 0.3 and 0.4 eV off on average, and up to 0.9 and 1.2; the surface energy is untested."}, "notes": ["The cut leaves half of one plane on each side, and a face that ends in a whole plane can have very different values.", "The cut breaks 17.0 Ag–O (2.55 to 2.65 Å) and 8.5 Te–O (2.17 to 2.28 Å) bonds per nm², for the two new faces together.", "The slab is bare and stoichiometric. A learned potential (PET-OMat) chose its cut and starting positions, from which r²SCAN relaxed it, with its middle held. A reconstruction may have been missed.", "The values leave out spin–orbit coupling.", "The remaining notes are on the crystal's structure and ground state.", "r²SCAN puts Cu's and Ag's filled d levels too high, so such a compound's gap is typically 0.8 to 1.5 eV too narrow, and can close."], "caution": "Some of these results are doubtful; see the notes after them.", "values": {"surface_energy_J_per_m2": 0.61, "ionisation_energy_eV": 5.96, "electron_affinity_eV": 4.1, "ionisation_energy_hse06_eV": 6.63, "electron_affinity_hse06_eV": 3.82, "gap_at_face_eV": 1.86, "tensile_surface_stress_averaged_over_directions_N_per_m": 1.5, "outer_atoms_move_out_from_slab_middle_A": {"Te": -0.14}}, "structure": {"cell": {"a": 7.303, "b": 7.401, "c": 9.671, "alpha": 95.39, "beta": 93.33, "gamma": 119.51}, "sites": [["Ag", "2i", 0.0106, 0.3239, 0.1489], ["Ag", "2i", 0.2302, 0.2207, 0.4883], ["Te", "2i", -0.0041, 0.181, 0.8285], ["Te", "2i", 0.2247, 0.7145, 0.4985], ["Te", "2i", 0.4862, 0.6876, 0.8102], ["Te", "2i", 0.4892, 0.1921, 0.8135], ["O", "2i", 0.0592, 0.8013, 0.3625], ["O", "2i", 0.079, 0.4402, 0.3991], ["O", "2i", 0.2048, 0.1067, 0.7412], ["O", "2i", 0.2151, 0.5031, 0.8612], ["O", "2i", 0.2324, 0.1339, 0.235], ["O", "2i", 0.2297, 0.7325, 0.123], ["O", "2i", 0.3866, 0.8908, 0.7995], ["O", "2i", 0.3923, 0.1825, 0.9971], ["O", "2i", 0.3938, 0.5932, 0.6152], ["O", "2i", 0.4109, 0.5079, 0.1687], ["O", "2i", 0.4656, 0.8118, 0.3811]], "relaxed_in": "r²SCAN", "starting_structure": "a calculated one from the Materials Project", "slab": {"atoms": 102, "thickness_A": 28.7, "surface_cell": {"a": 7.3, "b": 7.41, "gamma": 60.4}}}, "ground_state": {"method": "r²SCAN", "program": "dft", "energy_above_hull_meV_per_atom": 0, "magnetic_order": "none"}, "notes_on_the_results": {"notes": ["Relaxing moves O atoms by up to 2.1 Å, so the values are of a face that has rearranged, and may no longer end as it was cut.", "Another cut of this face gives 0.66 J/m²."]}, "run_times": {"this_property": ["The learned potential PET-OMat, first guess at the structure, which DFT may not use (34 atoms): 17 s on 4 vCPUs (AMD EPYC).", "The learned potential PET-OMat, screening and relaxations of candidate slabs, 3 runs (at most 128 atoms): from 2.5 min (1 face) to 15 min (14 faces) on 16 vCPUs, summing to 21 min.", "r²SCAN relaxation in a fixed cell, 2 runs (68 atoms, 9 k-points, cell with vacuum, 12 steps): 57 to 85 s each on 16 vCPUs (AMD EPYC).", "r²SCAN relaxation in a fixed cell (102 atoms, 9 k-points, cell with vacuum, 7 steps): 5 s on one H100 GPU.", "r²SCAN single point, 5 runs: from 20 s (34 atoms, 3×3×3 k-mesh) to 90 s (102 atoms, 9 k-points, cell with vacuum) on 4 vCPUs, summing to 4.0 min.", "r²SCAN single point (34 atoms, 528 k-points): 1.9 min on 16 vCPUs (AMD EPYC).", "r²SCAN relaxation in a fixed cell, 8 runs (cell with vacuum): from 67 s (68 atoms, 6 k-points, 12 steps) to 6.6 min (102 atoms, 20 k-points, 9 steps) on 16 vCPUs (Intel Xeon), summing to 22 min.", "r²SCAN single point, 13 runs: from 16 s (68 atoms, 9 k-points, cell with vacuum) to 9.2 min (102 atoms, 48 k-points, cell with vacuum) on 16 vCPUs, summing to 18 min.", "r²SCAN single point with band energies, 5 runs: from 16 s (34 atoms, 24 k-points, bands at 1 k-point) to 3.8 min (102 atoms, 48 k-points, bands at 17 k-points, cell with vacuum) on 16 vCPUs, summing to 10 min.", "HSE06 single point with band energies (34 atoms, 24 k-points, bands at 7 k-points): 55 s on 32 vCPUs (Intel Xeon).", "HSE06 single point, 5 runs (68 atoms, cell with vacuum): from 1.8 min (4 k-points) to 7.7 min (9 k-points) on 16 vCPUs, summing to 16 min.", "r²SCAN single point with band energies (102 atoms, 9 k-points, bands at 20 k-points, cell with vacuum): 5 s on one H100 GPU.", "r²SCAN single point with band energies (34 atoms, 18 k-points, bands at 1 k-point): 14 s on 4 vCPUs (Intel Xeon 6975P-C).", "Together these used 25 vCPU-hours and 10 s of an H100.", "These runs were for 5 cuts of its faces together."]}}